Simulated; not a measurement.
{"molecule": "MoSF2", "what": "The cross section and rate for the ionisation of difluorosulfidomolybdenum by electrons, with its polarisability, in the gas", "formula": "F2MoS", "about": "Each species is calculated as one molecule in vacuum, in its lowest form found. Molecules are chosen to fill series, and some have never been made.", "series": ["The ions of MoF2X (X doubly bound), in the gas", "The ions of MoSFₙ, in the gas"], "method": {"structure": "The lowest form found of the neutral, a triplet, from starts that the learned potential OrbMol-v2 proposed. It was relaxed in ωB97X-D3(BJ), in PySCF.", "cross_section": "The binary-encounter-Bethe (BEB) model of Kim and Rudd (Phys. Rev. A 50, 3954), a formula with no fitted constant, on the binding and kinetic energies of Hartree–Fock orbitals from PySCF 2.15.1. Those are in def2-TZVP. The level with the largest share (99%) of the orbital that ωB97X-D3(BJ)'s ion lacks is moved to ωB97M-V's vertical ionisation energy, as is any that lies above that, and the others keep Hartree–Fock's energies, which are often too deep. The rates depend strongly on those levels, so they're rougher than the peak. It's the total over all the ions that a collision gives, but leaves out excitation followed by autoionisation. Orbitals of like energies are listed together. Atoms beyond Ne have that basis uncontracted, and SBKJC core potentials, after Huo and Kim (Chem. Phys. Lett. 319, 576). Ionisation from those cores is left out.", "on_G₀W₀'s_levels": "The same sum, on ωB97X-D3(BJ)'s orbitals in that basis, with their binding energies from PySCF's G₀W₀ (density-fitted, by analytic continuation), and with no level moved. Each estimates a band of the photoelectron spectrum, without spin–orbit coupling, though beyond about 20 eV a real band often breaks up into satellites. Levels that DFT puts deeper than 40 eV only keep DFT's energies, and are marked so. A level's make-up is Löwdin's, in the free atoms' orbitals. Each spin has levels of its own, which only roughly stand for the ion's multiplets.", "dipole_and_polarisability": "ωB97M-V without its VV10 term, in PySCF, with all electrons in x2c-TZVPPall and diffuse functions. The polarisability is the electronic part alone, from the dipole in small static fields."}, "checks_against_measurements": ["On 1 measured peak cross section of a transition metal's compound, BEB on Hartree–Fock's levels is off by 0.30 Å² (2.0%), but that is too few to judge. BEB on G₀W₀'s levels is off by 9.7%.", "The rates, and the cross sections away from the peak, aren't checked.", "On 23 measured first photoelectron bands of transition metals' compounds (mostly closed shells), G₀W₀ is off by a mean of 0.25 eV (2.6%) and at most 0.7 eV, which passes the limit of 5% that was set beforehand. Their deeper levels aren't checked.", "On 16 measured polarisabilities (of hydrides, halides, three metallocenes and OsO4), ωB97M-V is off by a mean of 0.31 Å³ (3.6%), which passes the limit of 6% that was set beforehand, as do its trends. It had no case like this one, so this counts as unchecked."], "doubts": ["Some of these results are doubtful; see the notes after them."], "vertical_ionisation_energy_eV": {"ωB97M-V": 9.43, "PBE0-D3(BJ)": 9.45, "r²SCAN-D4": 9.2, "B2GP-PLYP-D3(BJ)": 9.44, "CCSD(T)": 9.31}, "Hartree–Fock_orbitals_[binding_eV,kinetic_eV,electrons]": [[11.3, 36.9, 1], [11.4, 24.8, 1], [12.1, 21.9, 1], [12.2, 72.0, 1, "moved to the ionisation energy"], [12.7, 46.5, 1], [13.1, 29.7, 1], [13.3, 20.0, 1], [13.6, 43.0, 1], [16.9, 82.1, 3], [17.3, 78.6, 2], [17.7, 77.5, 2], [18.3, 78.1, 5], [24.3, 16.8, 1], [26.6, 15.4, 1], [41.6, 106.2, 4], [49.2, 51.7, 1], [51.7, 50.7, 2], [55.7, 50.0, 3], [82.7, 33.2, 1], [86.4, 32.7, 1], [714.8, 1013.4, 4]], "BEB_cross_section_Å²": {"10 eV": 0.0239, "12 eV": 0.175, "15 eV": 0.996, "20 eV": 2.69, "30 eV": 5.5, "50 eV": 7.98, "70 eV": 8.78, "100 eV": 8.9, "200 eV": 7.56, "500 eV": 4.71, "1000 eV": 2.93}, "its_peak": {"eV": 89, "Å²": 8.93}, "BEB_rate_coefficient_for_Maxwellian_electrons_m³_per_s": {"kT = 2 eV": {"value": 1.5e-16, "with_the_methods'_highest_and_lowest_ionisation_energies": [1.5e-16, 1.5e-16]}, "kT = 3 eV": {"value": 1.3e-15, "with_the_methods'_highest_and_lowest_ionisation_energies": [1.3e-15, 1.4e-15]}, "kT = 5 eV": {"value": 9.6e-15, "with_the_methods'_highest_and_lowest_ionisation_energies": [9.6e-15, 9.8e-15]}, "kT = 10 eV": {"value": 5.5e-14, "with_the_methods'_highest_and_lowest_ionisation_energies": [5.4e-14, 5.5e-14]}}, "on_G₀W₀'s_levels": {"G₀W₀_levels_[binding_eV,kinetic_eV,electrons,make-up]": [[9.5, 71.5, 1, "75% Mo 4d, 22% F 2p"], [9.9, 40.8, 1, "60% Mo 4d"], [11.1, 27.4, 2, "78% S 3p"], [11.6, 24.6, 1, "73% S 3p, 22% Mo 4d"], [11.7, 31.5, 1, "53% S 3p, 39% Mo 4d"], [12.1, 35.5, 1, "69% S 3p"], [12.3, 42.8, 1, "52% S 3p, 26% Mo 4d"], [14.8, 83.1, 3, "97% F 2p"], [15.3, 78.3, 3, "89% F 2p"], [15.6, 74.6, 2, "80% F 2p"], [16.2, 78.7, 4, "79% F 2p"], [21.4, 15.7, 2, "84% S 3s"], [35.8, 108.0, 4, "91% F 2s"], [46.0, 51.2, 1, "100% Mo 4p", "DFT's"], [47.4, 50.0, 2, "96% Mo 4p", "DFT's"], [48.6, 50.2, 3, "97% Mo 4p", "DFT's"], [74.9, 33.2, 2, "98% Mo 4s", "DFT's"], [673.8, 1012.9, 4, "100% F 1s", "DFT's"]], "BEB_cross_section_Å²": {"10 eV": 0.0237, "12 eV": 0.372, "15 eV": 1.52, "20 eV": 3.79, "30 eV": 7.04, "50 eV": 9.73, "70 eV": 10.5, "100 eV": 10.5, "200 eV": 8.79, "500 eV": 5.41, "1000 eV": 3.35}, "its_peak": {"eV": 84, "Å²": 10.6}, "BEB_rate_coefficient_for_Maxwellian_electrons_m³_per_s": {"kT = 2 eV": 2.4e-16, "kT = 3 eV": 2e-15, "kT = 5 eV": 1.4e-14, "kT = 10 eV": 7.1e-14}, "agreement": "Its first level, at 9.51 eV, is 1% above ωB97M-V's vertical ionisation energy. Its peak is 19% above that on Hartree–Fock's levels, and its rate at kT = 3 eV is 52% above theirs."}, "in_ωB97M-V": {"dipole_moment_D": 0.4, "mean_polarisability_Å³": 8.71}, "atoms_in_ωB97X-D3(BJ)_Å": "Mo 0.000 0.000 0.000; S -0.404 1.046 -1.745; F -1.304 -0.174 1.321; F 1.672 -0.780 0.271", "notes_on_the_results": {"doubts": ["In the reference determinant of B2GP-PLYP-D3(BJ), MoSF2 is a mixture of spins (⟨S²⟩ is 2.25, against 2.00 for a pure triplet), which makes B2GP-PLYP-D3(BJ) less sure.", "In the reference determinant of CCSD(T), MoSF2⁺ at the neutral's structure is a mixture of spins (⟨S²⟩ is 0.97, against 0.75 for a pure doublet), which makes CCSD(T) and B2GP-PLYP-D3(BJ) less sure."]}, "run_times": ["ωB97X-D3(BJ) relaxations of a neutral species, with its vibrations, and its single points in four functionals and with spin–orbit coupling, and its ions at that structure, its Hartree–Fock orbitals and its dipole in small fields, in PySCF (4 atoms): 736 s on 4 vCPUs (Intel Xeon).", "ωB97X-D3(BJ) single points of a neutral and its cation, with the neutral's Hartree–Fock orbitals and G0W0 levels, in PySCF (4 atoms): 62 s on 4 vCPUs (Intel Xeon)."]}